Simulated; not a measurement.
{"formula": "AuInTe", "space_group": "P3m1", "property": "band gap", "method": {"name": "HSE06, without phonons or spin–orbit coupling, but for the values that name the coupling", "program": "dft", "known_error": "In our tests HSE06 closed several narrow gaps, of up to 0.3 eV, and an optical one of 0.75 eV. A zero can also be false where the real crystal has a lower symmetry."}, "notes": ["The calculation keeps the crystal's symmetry, so it could miss a gap that needs orbitals or charges to order, or atoms to pair."], "structure": {"cell": {"a": 4.138, "c": 5.005}, "sites": [["Au", "1a", 0, 0, 0], ["In", "1b", "1/3", "2/3", 0.29], ["Te", "1c", "2/3", "1/3", 0.6826]], "relaxed_in": "r²SCAN+rVV10", "starting_structure": "a calculated one from the Alexandria database"}, "values": {"band_gap_eV": 0.0, "band_gap_with_spin_orbit_eV": 0.0}, "ground_state": {"method": "r²SCAN+rVV10", "program": "dft", "energy_above_hull_meV_per_atom": 93, "band_gap_eV": 0.0, "band_gap_with_spin_orbit_eV": 0.0, "magnetic_order": "none"}, "notes_on_the_results": {"notes": ["When HSE06 is made self-consistent with spin–orbit coupling, there is still no gap."]}, "run_times": {"this_property": ["HSE06 single point with band energies (3 atoms, 243 k-points, bands at 6 k-points): 24 s on 16 vCPUs (AMD EPYC).", "r²SCAN+SOC single point with band energies (3 atoms, 448 k-points, with a search for the band edges over many further k-points): 29 s on 4 vCPUs (AMD EPYC).", "HSE06+SOC single point with band energies (3 atoms, 243 k-points, bands at 2 k-points): 2.3 min on 16 vCPUs (AMD EPYC).", "r²SCAN single point, 2 runs (3 atoms): 8 s (144 k-points) and 18 s (3,328 k-points) on 4 vCPUs (AMD EPYC).", "r²SCAN single point with band energies (3 atoms, 800 k-points, bands at 330 k-points): 13 s on 4 vCPUs (AMD EPYC).", "Together these used 48 vCPU-minutes."]}}